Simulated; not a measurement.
{"formula": "FeAlGe", "space_group": "P4_2/mmc", "property": "relaxed structure and formation energy", "method": {"name": "r²SCAN", "program": "dft", "known_error": "On magnetic metals in our tests, it missed measured formation enthalpies by 0.08 eV per atom and volumes by 2% on average. Its competing phases and elements may have used any of our builds. Put on one zero, their energies agreed within 0.13 meV per atom in nine of ten, but about one magnetic run in fifty ended in another state."}, "notes": ["A learned potential took the relaxation's first steps, and DFT finished it. No distortion of lower symmetry was looked for, except any that an order of spins or orbitals brings, so the crystal may be unstable against one.", "The hull is built from a list of measured and predicted phases of these elements, in the same method. Most of those were relaxed by a learned potential and then loosely by DFT, which in a few left the potential's cell as it was.", "In our tests the cohesive energies of 22 transition metals missed by 0.4 eV per atom on average, and a compound carries its elements' errors in proportion.", "The states at the Fermi level are averaged over about 0.1 eV.", "The formation energy is relative to ferromagnetic bcc Fe, fcc Al and diamond Ge.", "r²SCAN puts the magnetic metals Cr, Fe and Co too low in energy beside many of their compounds, so one that has been made can seem unstable, most of all where that element is among its competing phases. In our tests, the formation energies of CoSb, Co₂P, Zr₂Co, HfCo₂, FeGe, FeSi and Cr₃Si lay about 0.1 to 0.2 eV per atom above measured ones, but those of Pt's alloys with Cr or Fe (CrPt₃, FePt, FePt₃ and Fe₃Pt) lay about as far below.", "r²SCAN can give a metal moments that are too large, or that the real one lacks, and can choose the wrong order."], "values": {"formation_energy_eV_per_atom": -0.032, "energy_above_hull_meV_per_atom": 130, "cohesive_energy_eV_per_atom": 4.08, "band_gap_eV": 0.0, "states_at_fermi_level_per_eV_per_atom": 0.63, "unenhanced_sommerfeld_coefficient_mJ_per_K2_per_mol_of_atoms": 1.5, "density_g_per_cm3": 5.7, "volume_Å3_per_atom": 15.1, "magnetic_order": "antiferromagnetic", "kind_of_order_is_decided_in_this_method": true, "net_moment_μB_per_formula_unit": 0.0, "dimensions_of_bonding": 3, "is_polar": false, "nearest_neighbours_Å": {"Fe–Al": 2.45, "Fe–Ge": 2.45}, "neighbours": {"Fe": "4 Al at 2.45 Å, 4 Ge at 2.45 Å and 2 Fe at 2.71 Å", "Al": "4 Fe at 2.45 Å and 6 Ge (2 at 2.71 and 4 at 2.89 Å)", "Ge": "4 Fe at 2.45 Å and 6 Al (2 at 2.71 and 4 at 2.89 Å)"}, "shortest_distances_of_other_pairs_Å": {"Al–Al": 3.96, "Ge–Ge": 3.96}, "lowest_mixture_of_other_formulas": [{"formula": "Fe3Al4", "space_group": "C2/m", "share_of_atoms": 0.467, "formation_energy_eV_per_atom": -0.251, "structure_is_by_analogy": true}, {"formula": "Ge", "share_of_atoms": 0.333}, {"formula": "Fe2Al", "space_group": "P-3m1", "share_of_atoms": 0.2, "formation_energy_eV_per_atom": -0.227, "structure_is_from": "Alexandria"}], "energy_above_that_mixture_meV_per_atom": 130}, "structure": {"cell": {"a": 4.088, "c": 5.42}, "sites": [["Fe", "2e", 0, 0, 0.25], ["Al", "2c", 0, 0.5, 0], ["Ge", "2d", 0, 0.5, 0.5]], "relaxed_in": "r²SCAN", "before_relaxation": {"source": "a calculated one from the Alexandria database", "space_group": "P4_2/mmc", "cell": {"a": 4.055, "c": 5.405}, "sites": [["Fe", "2e", 0, 0, 0.25], ["Al", "2c", 0, 0.5, 0], ["Ge", "2d", 0, 0.5, 0.5]]}}, "notes_on_the_results": {"notes": ["Another structure of this formula, one built by analogy with a form of MnAlGe, in space group P4/nmm, lies 66 meV per atom below the crystal. That structure has a formation energy of −0.098 eV per atom and 14.6 Å³ per atom, and is listed with 6 atoms in its primitive cell. On its own mesh of k-points, that structure's gap is zero in r²SCAN."]}, "run_times": {"relaxation_and_ground_state": ["The learned potential PET-OMat, first guess at the structure, which DFT may not use (6 atoms): 9 s on 4 vCPUs (AMD EPYC).", "r²SCAN single point, 30 runs: from 7 s (6 atoms, 96 k-points, spin-polarised) to 32 s (12 atoms, 196 k-points, spin-polarised, light settings) on 4 vCPUs (Intel Xeon), summing to 9.2 min.", "r²SCAN single point, 2 runs (spin-polarised): 12 s (12 atoms, 490 k-points) and 20 s (24 atoms, 128 k-points, light settings) on 16 vCPUs (Intel Xeon).", "r²SCAN relaxation, 5 runs (spin-polarised): from 7 s (6 atoms, 567 k-points, 6 steps) to 32 s (6 atoms, 392 k-points, 6 steps) on 16 vCPUs, summing to 77 s.", "r²SCAN relaxation (6 atoms, 392 k-points, 7 steps): 16 s on 4 vCPUs (Intel Xeon).", "r²SCAN single point with band energies (12 atoms, 490 k-points, bands at 138 k-points, spin-polarised): 29 s on 16 vCPUs (Intel Xeon).", "Together these used 75 vCPU-minutes."]}}